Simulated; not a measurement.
{"formula": "MgZrPd2Ga2", "space_group": "P-3m1", "property": "electric field gradients and quadrupole couplings", "method": {"name": "r²SCAN", "program": "our DFT code", "known_error": "In our tests on 74 crystals, 83 quadrupole couplings of various elements lay typically 10% from the measured ones, and within 25% four times in five, though small ones can be far off."}, "notes": ["The gradients are for atoms at rest. Vzz is the tensor's principal value of largest size. A coupling is the size of eQVzz/h, for the isotope's tabulated quadrupole moment Q (Stone, IAEA, INDC(NDS)-0833, 2021).", "The gradient at Pd is what is left of large parts that cancel. In our repeats of gradients over 0.3 × 10²¹ V/m² that passed our other checks, our DFT code's and VASP's sizes differed by over a quarter at 3 of 36 sites of Pd and 12 of 55 of Pt."], "caution": "Some of these results are doubtful; see the notes after them.", "structure": {"cell": {"a": 4.38, "c": 6.085}, "sites": [["Mg", "1a", 0, 0, 0], ["Zr", "1b", 0, 0, 0.5], ["Pd", "2d", "1/3", "2/3", 0.243], ["Ga", "2d", "1/3", "2/3", 0.7512]], "relaxed_in": "r²SCAN", "starting_structure": "a calculated one from the Alexandria database"}, "values": {"sites": {"Mg": {"Vzz_1e21_V_per_m2": -1.1, "asymmetry": 0.0, "isotope": "25Mg", "quadrupole_coupling_size_MHz": 5.31, "highest_NQR_line_MHz": 1.59}, "Zr": {"Vzz_1e21_V_per_m2": -3.42, "asymmetry": 0.0, "isotope": "91Zr", "quadrupole_coupling_size_MHz": 14.6, "highest_NQR_line_MHz": 4.37}, "Pd": {"Vzz_1e21_V_per_m2": 10.1, "asymmetry": 0.0, "isotope": "105Pd", "quadrupole_coupling_size_MHz": 161, "highest_NQR_line_MHz": 48.3}, "Ga": {"Vzz_1e21_V_per_m2": 12.9, "asymmetry": 0.0, "Vzz_axis": "along c", "isotope": "69Ga", "quadrupole_coupling_size_MHz": 53.4, "highest_NQR_line_MHz": 26.7}}}, "ground_state": {"method": "r²SCAN", "program": "our DFT code", "energy_above_hull_meV_per_atom": 64, "magnetic_order": "none"}, "notes_on_the_results": {"notes": ["By Löwdin's projections, Ga's p orbital along the axis of Vzz holds 0.71 electrons, and the two across it 0.98 each on average. These counts move charge from anions to cations, so they compare only between sites with like neighbours, and to about 0.03 electron. In our tests such counts followed large changes of a gradient, but not always those of about 10%.", "At Mg, Zr and Pd, a coarser mesh of k-points may change the gradient by up to a quarter, or by 0.04 × 10²¹ V/m² where it is small."]}, "run_times": {"this_property": ["Our DFT code, r²SCAN single point with electric field gradients (6 atoms, 4,500 k-points): 10 s on 16 vCPUs (AMD EPYC).", "Our DFT code, r²SCAN single point with electric field gradients (6 atoms, 2,304 k-points): 27 s on 4 vCPUs (AMD EPYC).", "Our DFT code, r²SCAN single point (6 atoms, 972 k-points): 17 s on 4 vCPUs (AMD EPYC).", "Together these used 5.6 vCPU-minutes."]}}